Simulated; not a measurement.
{"property": "core-level binding energies and their shifts (XPS)", "surface": "bare Si(100), with buckled dimers (p(2×2))", "species": "SiCl2 (silicon dichloride), adsorbed whole. Its Si is bonded to 2 Si of the surface.", "structure_from": "r²SCAN+rVV10 in our DFT code relaxed it, after a search with a learned potential. It's the lowest structure found in which the adsorbate stays whole, but the search also met a lower product of a reaction. In that functional it lies at -2.68 eV from the clean slab and the free adsorbate.", "series": ["Core levels after adsorption of SiCl2 on Si(100), changing how the surface is ended"], "slab": "The slab was cut from the bulk crystal, with 7 atomic layers and an H-capped back. The lowest 2 layers and their H are held. Here its cell has 57 Si, 16 H and 2 Cl in all, on 1.18 nm², which makes 0.85 of the added species per nm². The p(2×2) buckling stands in for the real face's closely related c(4×2).", "definition": "A binding energy is the energy that takes one electron out of that atom's core shell, with the other electrons relaxed and the nuclei held, as in the main line of an X-ray photoelectron spectrum (XPS). It counts from the clean face's vacuum level, with the substrate's own lines held where they are on the clean face, as spectra are aligned in practice. A measured spectrum counts from the sample's Fermi level, and so lies several eV lower, so it's the distances between the lines here, the substrate's included, that compare with one. A shift is this line less the other, so that a positive one is a higher binding energy. Its initial-state part is the change in the depth of the shell's Kohn–Sham level without a hole, and its final-state part is the rest, which is negative where the hole is better screened. Satellites, multiplets and vibrations are left out.", "method": "Plane-wave PAW DFT in VASP 6.6.1, in r²SCAN, HSE06 and PBEsol, all on that one structure, with a cutoff of 450 eV, real-space projectors, Gaussian smearing of 0.05 eV, a shifted 2×2 mesh, and the Coulomb kernel cut off across the vacuum. The PAW files are Si_GW, H and Cl_GW. Each energy is the difference of two self-consistent total energies, with and without the hole (ΔSCF). The hole is spherical and has no spin, and the rest of the core is frozen. The runs have no spin. The electron leaves the slab. Our own classical correction turns the thin slab, with a hole in every cell, into a thick solid with one hole. It treats the hole as a charge in a layered dielectric (after Komsa and Pasquarello, Phys. Rev. Lett. 110, 095505, 2013), whose permittivity is the slab's own answer to a field in r²SCAN. With a hole the bands' fillings are held, with few or no empty bands, so VASP's warnings of too few bands and of their order are expected. The energy is minimised until a step gains under 3 meV, or for at most 16 steps (twice, if those still gain over 30), in PBEsol from the ground state's orbitals, and then in each other functional from the last one's. That aims at the state which grows out of the ground state, though where the hole pulls an empty level down, electrons can drift into it. HSE06 took one point of that mesh, plus r²SCAN's change from there to the whole mesh. Charges are Bader's, from critic2, and count the hole's own. They're only a rough guide to a shift, since a hole makes its atom's basin swell, and the border between two atoms of one element moves easily. So a species' gain of Bader electrons overstates what the hole draws from the slab, most of all where its atom is bonded to the surface. A bond here is a distance within about 0.4 Å of the sum of two covalent radii.", "scale": "The calculation gives only differences, so each functional is made to match one measured line of each element, which no shift depends on: Si 2p3/2 at 107.1 eV in SiH4 gas (our estimate from the 107.3 eV that Ozaki et al., 2016 give for Si 2p, which we take for the doublet's centre); Cl 2p3/2 at 207.39 eV in HCl gas (as given by Beach, 1985).", "known_errors": "Our lab check was on bare and ended faces of Si, Ge, diamond and SiC, small organic molecules on Si and Ge, and bare III–V faces. r²SCAN missed 31 measured shifts between two lines of one element in one sample by 0.12 eV on average, or 25% of their mean size (HSE06 by 0.12 eV and PBEsol by 0.14 eV), and by 0.6 at most, and had the right sign in 24 of the 25 of 0.2 eV or more. It missed 6 distances between lines of unlike elements by 0.17 eV on average, or 0.06% (HSE06 by 0.16 eV and PBEsol by 0.24 eV), and by 0.3 at most. In a change of those from one species or surface to another it missed by 0.23 eV, or 25% of the changes' mean size. That met our own marks. It had no case like this one, with such a species on this sort of substrate, so these values' errors may be larger. On the molecules by which we chose the PAW files, r²SCAN's shifts differed on average from those of all-electron PySCF, whose whole core relaxes, by 0.18 eV for Si (7%; 6 molecules; 0.11 eV in the final-state part alone) and 0.09 eV for Cl (3%; 7 molecules; 0.03 eV in the final-state part alone). In tests on a few insulators and semiconductors, a line moved by 0.03 eV on average and 0.16 at most with the holes twice as far apart, at the same coverage (21 holes, in PBEsol); by 0.03 eV on average and 0.10 at most with a thicker slab (9 holes, in PBEsol); by 0.01 eV on average and 0.08 at most with a finer k-mesh (15 holes, in PBEsol); by 0.03 eV on average and 0.13 at most with a cutoff of 600 eV and exact projectors (9 holes, in r²SCAN). No shift of a surface species from a free molecule was checked against measurements, and such a one also has the error of the face's vacuum level. The lines are for this coverage, and include the field of the species in the other cells. In three PBEsol tests outside metals, a quarter of the coverage moved a line by 0.14 to 0.37 eV, or 14 to 27% of the species' change to the vacuum level. A line also depends on its structure: bonds 0.02 Å shorter moved one molecule's Hf 4f by 0.22 eV.", "substrate": {"about": "Its own lines are of a hole on one atom near the clean slab's middle, which is only 4 Å under its outermost atoms, moved by their initial-state shifts to the mean of that element's atoms there.", "binding_energy_eV": {"Si 2p3/2": {"r²SCAN": 104.24, "HSE06": 104.29, "PBEsol": 104.34}}, "standard_deviation_of_those_atoms'_levels_in_r²SCAN_eV": {"Si": 0.17}, "electronic_permittivity_in_the_slab's_middle_in_r²SCAN": 12.8, "change_of_the_vacuum_level_from_the_clean_face's_in_r²SCAN_eV": 0.07}, "lines": [{"line": "Si 2p3/2", "atom": "Si1", "which_is": "Si in SiCl2, bonded to 2 Cl, and to 2 Si of the surface", "atoms_like_it_with_itself": 1, "bond_lengths_ang": {"Cl": [2.05, 2.05], "surface Si": [2.31, 2.32]}, "height_over_the_clean_face's_outermost_heavy_atom_ang": 1.6, "binding_energy_eV": {"r²SCAN": 106.1, "HSE06": 106.17, "PBEsol": 106.0}, "shifts": [{"from": "the substrate's own line", "eV": {"r²SCAN": 1.86, "HSE06": 1.87, "PBEsol": 1.66}, "initial-state_part_in_r²SCAN_eV": 1.56, "final-state_part_in_r²SCAN_eV": 0.3}, {"from": "free SiCl2's Si bonded to 2 Cl", "eV": {"r²SCAN": -3.13, "HSE06": -3.26, "PBEsol": -3.23}, "initial-state_part_in_r²SCAN_eV": 0.07, "final-state_part_in_r²SCAN_eV": -3.2}], "in_r²SCAN": {"bader_charge_without_and_with_the_hole_e": [1.31, 0.42], "species'_gain_of_bader_electrons_with_the_hole": 1.26, "correction_for_the_hole's_images_already_included_eV": 2.55}}, {"line": "Cl 2p3/2", "atom": "Cl2", "which_is": "Cl in SiCl2, bonded to Si", "atoms_like_it_with_itself": 2, "bond_lengths_ang": {"Si": [2.05]}, "height_over_the_clean_face's_outermost_heavy_atom_ang": 2.8, "binding_energy_eV": {"r²SCAN": 204.42, "HSE06": 204.38, "PBEsol": 204.34}, "shifts": [{"from": "free SiCl2's Cl bonded to Si", "eV": {"r²SCAN": -1.71, "HSE06": -1.72, "PBEsol": -1.81}, "initial-state_part_in_r²SCAN_eV": 0.22, "final-state_part_in_r²SCAN_eV": -1.93}], "in_r²SCAN": {"bader_charge_without_and_with_the_hole_e": [-0.74, -0.03], "species'_gain_of_bader_electrons_with_the_hole": 0.63, "correction_for_the_hole's_images_already_included_eV": 2.8}}, {"line": "Si 2p3/2", "atom": "Si3", "which_is": "surface Si bonded to 3 Si, and to Si of the species", "atoms_like_it_with_itself": 2, "bond_lengths_ang": {"Si": [2.36, 2.36, 2.46], "species Si": [2.32]}, "height_over_the_clean_face's_outermost_heavy_atom_ang": -0.4, "binding_energy_eV": {"r²SCAN": 104.03, "HSE06": 104.08, "PBEsol": 104.15}, "shifts": [{"from": "the substrate's own line", "eV": {"r²SCAN": -0.22, "HSE06": -0.21, "PBEsol": -0.19}, "initial-state_part_in_r²SCAN_eV": -0.18, "final-state_part_in_r²SCAN_eV": -0.04}], "in_r²SCAN": {"bader_charge_without_and_with_the_hole_e": [-0.1, -1.32], "range_of_the_like_atoms'_initial-state_shifts_from_this_one_eV": [0.0, 0.11], "correction_for_the_hole's_images_already_included_eV": 2.41}}], "agreement_of_the_functionals": {"shifts_whose_sign_they_agree_on": 4, "shifts_whose_sign_they_disagree_on": 0, "their_mean_span": "0.12 eV, or 7% of the shifts' mean size"}, "clean_face's_top_atoms'_binding_energies_in_r²SCAN_eV": ["Si bonded to 3 Si, 0.0 Å deep: 103.74", "Si bonded to 4 Si, 1.5 Å deep: 104.27", "Si bonded to 3 Si, 0.7 Å deep: 104.46"], "structure": {"about": "In Å, with z along the outward normal. The atoms with lines are numbered, and the rest of the species and the slab's nearest atoms follow.", "cell_ang": [[10.872, 0.0, 0.0], [0.0, 10.872, 0.0], [0.0, 0.0, 22.0]], "atoms": ["Si1 0.00 0.00 0.00", "Cl2 1.13 1.24 1.17", "Si3 0.88 -0.88 -1.96", "Cl -1.24 -1.13 1.17", "Si -0.86 0.86 -1.97", "Si 2.69 0.17 -3.05", "Si -0.17 -2.69 -3.05", "Si -1.36 -1.36 -4.59", "Si 1.36 1.36 -4.59"]}, "run_times": ["the ground state of a slab in VASP, in PBEsol and then r²SCAN, with its answer to a field (75 atoms): 581 s on 16 vCPUs (AMD EPYC).", "the ground state of a slab in VASP, in PBEsol and then r²SCAN and then HSE06 (75 atoms): 435 s on 16 vCPUs (AMD EPYC).", "a core hole of a slab in VASP, in PBEsol and then r²SCAN, 3 runs (75 atoms): 209 to 392 s each on 16 vCPUs (AMD EPYC).", "a core hole of a slab in VASP, in PBEsol and then r²SCAN and then HSE06, 3 runs (75 atoms): 272 to 346 s each on 16 vCPUs (AMD EPYC)."]}